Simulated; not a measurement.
{"formula": "Hf3NiRh2Ga3", "space_group": "P-62m", "property": "plasma frequency and Fermi velocity", "method": {"name": "r²SCAN", "program": "The DFT code and BoltzTraP2 26.3.1", "known_error": "In our tests on 28 metals, its plasma frequencies missed the measured ones by 13% in the median and were mostly too high, most of all in the magnets Fe and FeSn, at 1.7 and 2.6 times the measured."}, "notes": ["BoltzTraP2 interpolated the bands from 315 irreducible k-points. The sums over the Fermi surface are at 300 K, without spin–orbit coupling. The plasma frequency is Drude's, unscreened. All electrons are taken to have one mean free path λ, which isn't calculated. Correlations that make electrons heavier are left out."], "values": {"plasma_frequency_eV": 2.55, "rms_fermi_velocity_1e5_m_per_s": 3.1, "resistivity_times_mean_free_path_1e-16_ohm_m2": 27.1, "lowest_plasma_frequency_eV": 1.39, "highest_plasma_frequency_eV": 3.95, "resistivity_times_mean_free_path_along_best_axis_1e-16_ohm_m2": 12.3, "resistivity_times_mean_free_path_along_worst_axis_1e-16_ohm_m2": 68.0}, "structure": {"cell": {"a": 7.198, "c": 3.226}, "sites": [["Hf", "3f", 0.3904, 0, 0], ["Ni", "1a", 0, 0, 0], ["Rh", "2d", "1/3", "2/3", 0.5], ["Ga", "3g", 0.7381, 0, 0.5]], "relaxed_in": "r²SCAN", "starting_structure": "a calculated one from the Open Quantum Materials Database"}, "ground_state": {"method": "r²SCAN", "program": "dft", "energy_above_hull_meV_per_atom": 0, "magnetic_order": "none"}, "notes_on_the_results": {"notes": ["The plasma frequency is 1.39 eV in the ab plane and 3.95 along c, with a root mean square of 2.55. On their own k-mesh, these sums have 0.42 states per eV and atom at the Fermi level.", "The resistivity times λ is 68.0 × 10⁻¹⁶ Ω m² in the ab plane and 12.3 along c, with a harmonic mean of 27.1."]}, "run_times": {"this_property": ["r²SCAN single point with band energies, 2 runs (9 atoms, 432 k-points): 29 s (bands at 64 k-points) and 40 s (bands at 132 k-points) on 4 vCPUs (AMD EPYC).", "r²SCAN single point with band energies, 3 runs (9 atoms, 432 k-points): from 22 s (bands at 315 k-points) to 27 s (bands at 320 k-points) on 16 vCPUs (AMD EPYC), summing to 74 s.", "BoltzTraP2, band interpolation and Boltzmann transport, 3 runs (9 atoms, 5 bands): from 4 s (64 irreducible k-points) to 5 s (315 irreducible k-points) on 4 vCPUs (AMD EPYC), summing to 14 s.", "Together these used 25 vCPU-minutes."]}}